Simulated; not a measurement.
{"formula": "Mg2MnPd5", "space_group": "Pbam", "property": "magnetocrystalline anisotropy and orbital moments", "method": {"name": "r²SCAN with spin–orbit coupling, in the projected form, by second variation, summed by tetrahedra, without the spins' canting", "program": "dft", "known_error": "On 20 ferromagnetic metals in our tests, given their measured structures and orders, it had the measured easy direction for 16 and the anisotropy constant within a factor of two for 10, but another order can reverse its sign. r²SCAN has no unique form for spins that can tilt. On 60 random magnets with small cells, in the DFT code but with smearing, older PAW data and coarser k-meshes, the spin–orbit part in its multicollinear form, which we trust less, differed from the projected form's by a median of 21%, and had the other sign for 6."}, "notes": ["The anisotropy is for 0 K, and includes the dipolar energy. We haven't tested the orbital moments against measurements.", "An element's sites are numbered as they come in the structure.", "The remaining notes are on the crystal's structure and ground state.", "r²SCAN can give a metal moments that are too large, or that the real one lacks, and can choose the wrong order."], "structure": {"cell": {"a": 5.446, "b": 10.67, "c": 4.194}, "sites": [["Mg", "4g", 0.1744, 0.3628, 0], ["Mn", "2b", 0, 0, 0.5], ["Pd", "2d", 0, 0.5, 0.5], ["Pd", "4g", 0.1846, 0.1108, 0], ["Pd", "4h", 0.0895, 0.7576, 0.5]], "relaxed_in": "r²SCAN", "starting_structure": "a calculated one from the Alexandria database"}, "values": {"anisotropy_constant_MJ_per_m3": 0.036, "anisotropy_energy_meV_per_magnetic_atom": 0.027, "easy_axis": "a", "hard_axis": "b", "direction_is_clear_of_the_k_point_error": true, "orbital_moments_μB": {"spins along a": {"Mn": 0.017, "Pd1": 0.01, "Pd2": 0.005, "Pd3": 0.004}, "spins along c": {"Mn": 0.016, "Pd1": 0.007, "Pd2": 0.008, "Pd3": 0.001}}}, "ground_state": {"method": "r²SCAN", "program": "dft", "energy_above_hull_meV_per_atom": 8, "magnetic_order": "antiferromagnetic"}, "notes_on_the_results": {"notes": ["In the calculated order, spins are parallel out to 5.45 Å, and opposed in all of the Mn–Mn pairs at 5.99 Å and in none at 6.87 Å. The real crystal's pattern can be another.", "Spin–orbit coupling is added to the collinear state by second variation. In r²SCAN the spin moments within atomic spheres are Mn ±4.12, Pd1 ±0.10, Pd2 ±0.10, Pd3 ±0.05 μB.", "The easiest direction is a. Spins along c cost 0.0275 meV per magnetic atom more, and along b, the hardest, 0.1637. The barrier between the first two is K = 0.0361 MJ/m³, to within about 0.0099 from the k-points and how they are summed.", "In meV per magnetic atom, the energy along c less that along a is made of +0.044 from spin–orbit coupling in second variation with smearing, +0.005 from removing the smearing and −0.021 from the dipolar fields between the atoms (without a sample's shape). Half the change in each element's spin–orbit energy is Mg +0.001, Mn +0.044, Pd −0.005. That splits what two elements cause together equally between them, and would add up to the first part if second order were exact.", "Orbital moments are means over a site's atoms, projected on orthogonalised (Löwdin) atomic orbitals, in second variation, and positive where parallel to the atom's spin.", "The dipolar part is summed over the spin density of the run without spin–orbit coupling. It leaves out each atom's field on itself, taking an atom to be all the points that lie nearest to it. With touching spheres as the atoms, it would be −0.019 meV per magnetic atom, in place of −0.021.", "In its projected form, r²SCAN sees the spin density only along the direction that is being tested, so a tilt of the spins away from that direction has no exchange field. Symmetry lets the spins cant when they lie along some of these directions. The projected form leaves out the energy of that canting, which can exceed the whole anisotropy, and reverse its sign.", "The finest k-mesh has 1,728 points. The directions' energies are summed on it by tetrahedra, which have no smearing but converge more slowly with the k-mesh. The density, the spin and orbital moments and the elements' shares have a Gaussian smearing of 0.1 eV. The PAW data and the cutoff, of 528 eV, are the defaults of the DFT code."]}, "run_times": {"this_property": ["r²SCAN single point (16 atoms, 216 k-points, spin-polarised): 55 s on 8 vCPUs (Intel Xeon).", "NumPy and SciPy, dipolar sum over the spin density: 8 s on 8 vCPUs (Intel Xeon).", "r²SCAN single point with force-theorem magnetic anisotropy, continued from the converged state (16 atoms, 216 k-points, 1,728-point k-mesh for the non-self-consistent bands, spin-polarised): 12 min on 8 vCPUs (Intel Xeon).", "Together these used 1.7 vCPU-hours."]}}